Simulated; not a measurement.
{"formula": "Ti5Co4Ni", "space_group": "P4/mmm", "property": "magnetic ground state among collinear orders", "method": {"name": "r²SCAN", "program": "dft", "known_error": "On metals of V to Ni other than oxides and halides in our tests, it told rightly whether a magnet has a net moment or is an antiferromagnet in 82 of 96, made strong magnets' net moments 14% too large on average, and gave moments to 13 of 22 that have no magnetic order. Its competing phases and elements may have used any of our builds. Put on one zero, their energies agreed within 0.13 meV per atom in nine of ten, but about one magnetic run in fifty ended in another state."}, "notes": ["The moments are spins alone, and a site's is that within a sphere whose radius is about 0.4 of its atom's shortest bond.", "A label such as Ti1 counts that element's sites, in the structure's order.", "r²SCAN puts the magnetic metals Cr, Fe and Co too low in energy beside many of their compounds, so one that has been made can seem unstable, most of all where that element is among its competing phases.", "Plain r²SCAN's moments in the antiferromagnetic metals that we tested were about right where the measured ones are large, but 1 to 2 μB too high where those are about 2 μB or less. Plain r²SCAN also gives moments, small or large, to many metals that have no magnetic order."], "caution": "Some of these results are doubtful; see the notes after them.", "values": {"magnetic_order": "antiferromagnetic", "kind_of_order_is_decided_in_this_method": true, "net_moment_μB_per_formula_unit": 0.0, "site_moments_μB": {"Ti1": [0.26, -0.26], "Ti2": [0.27, -0.27], "Ti3": [0.16, -0.16], "Co1": [1.39, -1.39], "Co2": [1.45, -1.45]}, "list_of_orders": [{"order": "parallel spins (0.3 μB on Ni)", "energy_meV_per_magnetic_atom": 0}, {"order": "the ground state's order (spins opposed in none of the Co1–Co1 pairs at 2.98 Å, none at 3.00 Å and all of the Co2–Co2 pairs at 5.88 Å)", "energy_meV_per_magnetic_atom": 0.2}, {"order": "spins opposed in all of the Co1–Co1 pairs at 2.98 Å, none at 3.00 Å and all of the Co2–Co2 pairs at 5.88 Å", "energy_meV_per_magnetic_atom": 15.4}, {"order": "spins opposed in all of the Co2–Ni pairs at 2.94 Å, all of the Co1–Co1 pairs at 2.98 Å, half at 3.00 Å and none of the Co2–Co2 pairs at 5.88 Å (0.2 μB on Ni)", "energy_meV_per_magnetic_atom": 87}]}, "structure": {"cell": {"a": 2.987, "c": 14.971}, "sites": [["Ti", "1a", 0, 0, 0], ["Ti", "2g", 0, 0, 0.1995], ["Ti", "2g", 0, 0, 0.399], ["Co", "2h", 0.5, 0.5, 0.0992], ["Co", "2h", 0.5, 0.5, 0.3], ["Ni", "1d", 0.5, 0.5, 0.5]], "relaxed_in": "r²SCAN", "starting_structure": "a calculated one from the Alexandria database"}, "ground_state": {"method": "r²SCAN", "program": "dft", "energy_above_hull_meV_per_atom": 18}, "notes_on_the_results": {"notes": ["By their coarse meshes of k-points, the list's energies can be several meV off.", "Spins are parallel out to 5.97 Å, and opposed in all of the Co2–Co2 pairs at 5.99 Å and in none of the Co1–Co1 pairs at 6.68 Å.", "This is the lowest state found from 28 collinear starts. The list's distances and energies, per Co, are from rougher runs with fewer k-points, on the structure relaxed from parallel spins. With the two compared states relaxed and with the full k-points, this state lies 5.5 meV per Co below parallel spins. The list leaves out further states, from +21 up."]}}